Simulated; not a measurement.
{"formula": "GaO", "space_group": "Imm2", "property": "dielectric response", "method": {"name": "r²SCAN perturbation theory, at 0 K", "program": "dft", "known_error": "In our tests against measurements, in r²SCAN, electronic permittivities of main-group and closed-shell compounds were typically 4% too high (65 crystals), and static ones under 20 were 4% off (85, mostly measured at room temperature)."}, "notes": ["The indices and the reflectance, at normal incidence, hold well below the gap and above the vibrations, and the polarisability is by Clausius and Mossotti's relation. A single permittivity is a mean over directions, and the single index and the reflectance follow from the mean electronic permittivity. The principal indices are listed lowest first, and the birefringence is their spread.", "Tensors have x along a and y in the plane of a and b, and a Born tensor is that of the atom at its site's listed position, with a row for each direction of the field.", "The listed frequencies are harmonic, at Γ and transverse, with each degenerate set given once. Stability away from Γ wasn't calculated.", "The static permittivity is for a cell that keeps its shape, so it leaves out any part from a piezoelectric strain.", "The remaining notes are on the crystal's structure and ground state.", "The crystal lies 37 meV per atom above another structure of this formula, one from our own calculations in space group Pbca.", "The gap in r²SCAN is typically 20 to 30% too narrow, by our tests."], "caution": "Some of these results are doubtful; see the notes after them.", "values": {"static_permittivity": 7.62, "electronic_permittivity": 4.1, "ionic_permittivity": 3.51, "refractive_index": 2.03, "principal_refractive_indices": [1.889, 2.03, 2.15], "birefringence": 0.26, "reflectance_below_the_gap": 0.115, "electronic_polarisability_Å3_per_formula_unit": 3.71, "static_permittivity_tensor": [[6.8, 0, 0], [0, 8.7, 0], [0, 0, 7.36]], "electronic_permittivity_tensor": [[4.12, 0, 0], [0, 4.62, 0], [0, 0, 3.57]], "born_charges_e": [{"site": "Ga", "mean": 2.26, "tensor": [[2.4, 0, 0], [0, 2.18, 0.42], [0, 0.14, 2.2]]}, {"site": "O", "mean": -2.26, "tensor": [[-2.4, 0, 0], [0, -2.18, -1.02], [0, -0.97, -2.2]]}], "infrared_active_frequencies_cm-1": [143, 267, 321, 346, 516, 565, 645], "permittivity_that_each_adds": [0.51, 0.38, 0.65, 0.1, 0.89, 0.65, 0.33], "other_optical_frequencies_cm-1": [158, 553], "highest_polar_longitudinal_frequency_cm-1": 722}, "structure": {"cell": {"a": 3.082, "b": 8.15, "c": 4.87}, "sites": [["Ga", "4d", 0, 0.1488, 0], ["O", "4d", 0, 0.2507, 0.3504]], "relaxed_in": "r²SCAN", "starting_structure": "a calculated one from the Alexandria database"}, "ground_state": {"method": "r²SCAN", "program": "dft", "energy_above_hull_meV_per_atom": 37, "magnetic_order": "none"}, "notes_on_the_results": {"notes": ["The k-mesh may be coarse for the vibrations. It wasn't refined further, since a small error in their forces would change the static permittivity by under 4%.", "Of the 3.51 that the ions add to the mean permittivity, 0.89 comes from the vibration at 516 cm⁻¹ (kinetic energy 81% O and 19% Ga), 0.65 from that at 565 cm⁻¹ (87% O and 13% Ga) and 0.65 from that at 321 cm⁻¹ (68% O and 32% Ga). The lowest vibration that adds 0.1 or more is at 143 cm⁻¹ (85% O and 15% Ga), and adds 0.51. The polar vibrations' mean frequency, weighted by what each adds and taken over inverse squares, is 284 cm⁻¹.", "The lowest optical vibration's kinetic energy is 85% O and 15% Ga, and the highest one's 96% O."]}, "run_times": {"this_property": ["r²SCAN DFPT Γ-point phonons, permittivity and Born charges with their ground state (4 atoms, 240 k-points, further k-points of its own for the field's response): 57 s on 4 vCPUs (AMD EPYC)."]}}